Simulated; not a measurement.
{"formula": "La2NiPt4Si3", "space_group": "P-4m2", "property": "plasma frequency and Fermi velocity", "method": {"name": "r²SCAN", "program": "The DFT code and BoltzTraP2 26.3.1", "known_error": "In our tests on 28 metals, its plasma frequencies missed the measured ones by 13% in the median and were mostly too high, most of all in the magnets Fe and FeSn, at 1.7 and 2.6 times the measured."}, "notes": ["BoltzTraP2 interpolated the bands from 720 irreducible k-points. The sums over the Fermi surface are at 300 K, without spin–orbit coupling. The plasma frequency is Drude's, unscreened. All electrons are taken to have one mean free path λ, which isn't calculated. Correlations that make electrons heavier are left out.", "These are the figures of the magnetic order that is given, and can change much with that order."], "caution": "The crystal's structure or ground state is in some doubt; see the notes after the results.", "structure": {"cell": {"a": 4.279, "c": 9.913}, "sites": [["La", "2g", 0, 0.5, 0.2382], ["Ni", "1a", 0, 0, 0], ["Pt", "1c", 0.5, 0.5, 0.5], ["Pt", "1d", 0, 0, 0.5], ["Pt", "2g", 0, 0.5, 0.8705], ["Si", "1b", 0.5, 0.5, 0], ["Si", "2g", 0, 0.5, 0.6284]], "relaxed_in": "r²SCAN", "starting_structure": "a calculated one from the Alexandria database"}, "values": {"plasma_frequency_eV": 3.81, "rms_fermi_velocity_1e5_m_per_s": 3.78, "resistivity_times_mean_free_path_1e-16_ohm_m2": 14.1, "lowest_plasma_frequency_eV": 1.96, "highest_plasma_frequency_eV": 4.46, "resistivity_times_mean_free_path_along_best_axis_1e-16_ohm_m2": 10.6, "resistivity_times_mean_free_path_along_worst_axis_1e-16_ohm_m2": 40.0, "spin_polarisation_of_current_percent": 8}, "ground_state": {"method": "r²SCAN", "program": "dft", "energy_above_hull_meV_per_atom": 63, "magnetic_order": "ferromagnetic", "kind_of_order_is_decided_in_this_method": false}, "notes_on_the_results": {"notes": ["The plasma frequency is 4.46 eV in the ab plane and 1.96 along c, with a root mean square of 3.81.", "The resistivity times λ is 10.6 × 10⁻¹⁶ Ω m² in the ab plane and 40.0 along c, with a harmonic mean of 14.1.", "The mean plasma frequency is 2.80 eV for the majority spin and 2.59 eV for the minority spin, which add in squares. In these sums the two spins have 0.29 and 0.41 states per eV and atom, with root-mean-square velocities of 4.31 and 3.36 × 10⁵ m/s. With one relaxation time, the current's spin polarisation is 8%, in favour of the majority spin.", "The remaining notes are on the crystal's structure and ground state.", "The magnetic order is undecided, since the lowest states are too close to rank with confidence. DFT often gives a metal weak moments that the real one lacks, so this one's may not be real."]}, "run_times": {"this_property": ["r²SCAN single point with band energies, 8 runs (10 atoms, 486 k-points, spin-polarised): from 25 s (bands at 50 k-points) to 64 s (bands at 320 k-points) on 16 vCPUs (AMD EPYC), summing to 6.6 min.", "BoltzTraP2, band interpolation and Boltzmann transport, 4 runs (10 atoms, 15 bands): from 4 s (50 irreducible k-points) to 14 s (720 irreducible k-points) on 4 vCPUs (AMD EPYC), summing to 31 s.", "Together these used 1.8 vCPU-hours."]}}